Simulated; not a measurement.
{"formula": "BaMg2ZnSe4", "space_group": "Cmcm", "property": "relaxed structure and formation energy", "method": {"name": "r²SCAN+rVV10", "program": "dft"}, "notes": ["A learned potential took the relaxation's first steps, and DFT finished it. No distortion of lower symmetry was looked for, except any that an order of spins or orbitals brings, so the crystal may be unstable against one.", "The hull is built from a list of measured and predicted phases of these elements, in the same method. Most of those were relaxed by a learned potential and then loosely by DFT, which in a few left the potential's cell as it was.", "A label such as Se1 counts that element's sites, in the structure's order.", "The formation energy is relative to bcc Ba, hcp Mg, hcp Zn and trigonal Se.", "Our list of phases has no other structure of this formula, so none was compared.", "The gap in r²SCAN+rVV10 is typically 20 to 30% too narrow, by our tests."], "structure": {"cell": {"a": 4.03, "b": 13.692, "c": 13.946}, "sites": [["Ba", "4c", 0, 0.122, 0.25], ["Mg", "8f", 0, 0.3749, 0.0509], ["Zn", "4c", 0, 0.8417, 0.25], ["Se", "4a", 0, 0, 0], ["Se", "4c", 0, 0.441, 0.25], ["Se", "8f", 0, 0.2565, 0.6074]], "relaxed_in": "r²SCAN+rVV10", "before_relaxation": {"source": "a calculated one from the Alexandria database", "space_group": "Cmcm", "cell": {"a": 4.074, "b": 13.881, "c": 14.147}, "sites": [["Ba", "4c", 0, 0.1248, 0.25], ["Mg", "8f", 0, 0.3758, 0.0515], ["Zn", "4c", 0, 0.8436, 0.25], ["Se", "4a", 0, 0, 0], ["Se", "4c", 0, 0.4435, 0.25], ["Se", "8f", 0, 0.2543, 0.6069]]}}, "values": {"formation_energy_eV_per_atom": -1.472, "energy_above_hull_meV_per_atom": 77, "cohesive_energy_eV_per_atom": 3.77, "band_gap_eV": 2.24, "gap_is_direct": false, "least_direct_gap_eV": 2.53, "density_g_per_cm3": 4.9, "volume_Å3_per_atom": 24.05, "magnetic_order": "none", "dimensions_of_bonding": 3, "is_polar": false, "nearest_neighbours_Å": {"Zn–Se": 2.4, "Mg–Se": 2.74, "Ba–Se": 3.19}, "neighbours": {"Ba": "8 Se (2 at 3.19, 4 at 3.28 and 2 at 3.87 Å) and 3 Zn (2 at 3.62 and 1 at 3.84 Å) [1 more Se at 4.37 Å]", "Mg": "6 Se (3 at 2.74, 2 at 2.81 and 1 at 2.92 Å) [MgSe₆ octahedron, angles 81 to 99°]", "Zn": "4 Se (2 at 2.40 and 2 at 2.43 Å) [ZnSe₄ tetrahedron]", "Se1": "4 Mg at 2.74 Å and 2 Ba at 3.87 Å", "Se2": "2 Zn at 2.43 Å (112° apart), 2 Mg at 2.92 Å and 2 Ba at 3.19 Å", "Se3": "1 Zn at 2.40 Å, 3 Mg (1 at 2.74 and 2 at 2.81 Å) and 2 Ba at 3.28 Å"}, "shortest_distances_of_other_pairs_Å": {"Mg–Zn": 3.46, "Mg–Mg": 3.71}, "lowest_mixture_of_other_formulas": [{"formula": "MgSe", "space_group": "Fm-3m", "share_of_atoms": 0.5, "formation_energy_eV_per_atom": -1.473, "structure_is_from": "the Materials Project"}, {"formula": "Ba2ZnSe3", "space_group": "Pnma", "share_of_atoms": 0.375, "formation_energy_eV_per_atom": -1.89, "structure_is_from": "the Materials Project"}, {"formula": "ZnSe", "space_group": "F-43m", "share_of_atoms": 0.125, "formation_energy_eV_per_atom": -0.828, "structure_is_from": "the Materials Project"}], "energy_above_that_mixture_meV_per_atom": 77}, "notes_on_the_results": {"notes": ["Through its 8 Se, Ba shares faces with 2 Ba, edges with 10 Mg and 3 Zn, and corners with 2 Ba, 4 Mg and 2 Zn. Through its 6 Se, Mg shares edges with 5 Ba, 5 Mg and 2 Zn, and corners with 2 Ba, 3 Mg (Mg–Se–Mg 144 to 180°) and 1 Zn. Through its 4 Se, Zn shares edges with 3 Ba and 4 Mg, and corners with 2 Ba, 2 Mg and 2 Zn (Zn–Se–Zn 112°).", "No moments survive from a start with parallel spins.", "The band gap is indirect, from Γ to the zone-boundary point k = (0, 1, 0). The least direct gap lies at a point near k = (0, 0.67, 0). Here k is in the reciprocal axes of the conventional cell."], "on_the_method": {"known_error": "On compounds with a large volume per atom in our tests, it missed measured formation enthalpies by 0.06 eV per atom and volumes by 1.7% on average. Its competing phases and elements may have used any of our builds. Put on one zero, their energies agreed within 0.13 meV per atom in nine of ten, but about one magnetic run in fifty ended in another state."}}, "run_times": {"relaxation_and_ground_state": ["The learned potential PET-MAD, first guess at the structure, which DFT may not use (16 atoms): 11 s on 4 vCPUs (Intel Xeon).", "r²SCAN+rVV10 single point, 2 runs (16 atoms): 19 s (24 k-points, spin-polarised) and 26 s (96 k-points) on 4 vCPUs (AMD EPYC).", "r²SCAN+rVV10 relaxation (16 atoms, 24 k-points, 5 steps): 11 s on 16 vCPUs (AMD EPYC).", "r²SCAN+rVV10 single point with band energies, 2 runs (16 atoms, 24 k-points): 9 s (bands at 20 k-points) and 11 s (bands at 60 k-points) on 16 vCPUs (AMD EPYC).", "Together these used 12 vCPU-minutes."]}}